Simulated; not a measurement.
{"material": "amorphous Sc₀.₈Zr₀.₂O₁.₆ on GaN", "family": "amorphous insulators on GaN and silicon carbide", "design": {"channel": "GaN", "host": "Sc", "guest": "Zr", "share": 0.2, "nitrogen": 0}, "what": "one periodic stack of amorphous Sc₀.₈Zr₀.₂O₁.₆ and GaN(0001), with two interfaces", "formula": "Ga120Sc32Zr8H18N120O73", "method": "Quenched from the melt with the learned potential PET-MAD, and partly relaxed in r²SCAN with the channel's inner planes held. The barriers use this stack's line-up, HSE06 edges for the channel, and dielectric-dependent PBE0 edges for the vibrating glass. The channel is two mirrored halves, whose backs are capped with hydrogen and face each other across a gap.", "check_against_measurements": {"summary": "Barriers for holes were compared with 18 photoemission values from three groups, mostly of simple oxides on GaN. A change of insulator within one group's values was 0.63 eV off, against 1.03 eV for predicting no change, but among the metal oxides alone it was hardly better than predicting no change. Barriers for electrons failed the same check (1.6 eV off, no better than no change), and oxynitrides, the interface's own dipole and the other properties are unchecked.", "properties": {"barrier for holes": {"bar": "missed, with an error in a change of 0.63 eV, where 0.5 was allowed and predicting no change gives 1.03", "least_change_taken_as_resolved": "0.65 eV"}}, "failed": {"barrier for electrons": "an error in a change of 1.63 eV, against a bar of 0.50 and 1.60 for predicting no change"}}, "known_limit": "Against 12 measured cases on GaN and SiC, ten of this method's conduction edges were within about 0.8 eV, as often high as low. MgO's was about 3 eV too low, and that of an oxide of Al and Ti 1.5 eV too high. So a change in the barrier for electrons between insulators was no better than predicting none.", "caveats": ["By our own rule, a cell is partly crystallised if its cations' strongest Bragg peak is over half a perfect crystal's. Glassy ones have 0.15 to 0.4 of it, and some lie between.", "The hybrid's gaps of these glasses can miss those of real films by about 2 eV either way. Silica's is 9.9 eV against a measured 8.9 (Afanas'ev and Stesmans, 2000), and MgO's barriers on GaN are 2.3 eV for holes and 0.1 for electrons, against a measured 1.2 and 2.8 (Supardan and colleagues, 2019)."], "quench_ps": 13.8, "partly_crystallised": false, "strongest_bragg_peak_of_the_cations": 0.373, "barriers_ev": {"electrons": 1.448, "holes": 1.145}, "r2scan_gap_at_one_k_point_ev": 2.432, "largest_force_left_ev_angstrom": 0.055, "structure_from_learned_potential": {"lattice_angstrom": [[9.567, 5.524, 0.0], [-9.567, 5.524, 0.0], [0.0, 0.0, 44.342]], "sites_fractional": [["Ga", 0.0043, 0.4999, 0.6331], ["Ga", 0.1697, 0.8319, 0.6327], ["Ga", 0.9993, 0.997, 0.6306], ["Ga", 0.1708, 0.3363, 0.6309], ["Ga", 0.3373, 0.6667, 0.6326], ["Ga", 0.3388, 0.1655, 0.6311], ["Ga", 0.5061, 0.5012, 0.6336], ["Ga", 0.6705, 0.8341, 0.6326], ["Ga", 0.5031, 0.0001, 0.6327], ["Ga", 0.6704, 0.3344, 0.6338], ["Ga", 0.837, 0.6667, 0.6341], ["Ga", 0.8357, 0.1669, 0.6327], ["N", 0.17, 0.6647, 0.618], ["N", 0.3358, 0.9976, 0.6178], ["N", 0.1698, 0.1665, 0.6182], ["N", 0.3399, 0.5018, 0.6181], ["N", 0.5033, 0.8335, 0.6184], ["N", 0.5047, 0.3349, 0.6185], ["N", 0.6725, 0.6685, 0.6184], ["N", 0.8342, 0.0007, 0.6176], ["N", 0.6683, 0.1678, 0.6184], ["N", 0.8367, 0.5003, 0.6191], ["N", 0.0027, 0.831, 0.6182], ["N", 0.0018, 0.3329, 0.618], ["Ga", 0.167, 0.6661, 0.5743], ["Ga", 0.3335, 0.9992, 0.574], ["Ga", 0.1671, 0.1666, 0.574], ["Ga", 0.3348, 0.5007, 0.5742], ["Ga", 0.5004, 0.8334, 0.5743], ["Ga", 0.5012, 0.3342, 0.5744], ["Ga", 0.6678, 0.667, 0.5745], ["Ga", 0.8329, 0.0001, 0.5739], ["Ga", 0.6668, 0.1671, 0.5744], ["Ga", 0.8337, 0.5002, 0.5748], ["Ga", 0.0001, 0.8323, 0.5742], ["Ga", 0.9998, 0.3332, 0.5741], ["N", 0.0, 0.5, 0.5598], ["N", 0.1667, 0.8333, 0.5598], ["N", 0.0, 0.0, 0.5598], ["N", 0.1667, 0.3333, 0.5598], ["N", 0.3333, 0.6667, 0.5598], ["N", 0.3333, 0.1667, 0.5598], ["N", 0.5, 0.5, 0.5598], ["N", 0.6667, 0.8333, 0.5598], ["N", 0.5, 0.0, 0.5598], ["N", 0.6667, 0.3333, 0.5598], ["N", 0.8333, 0.6667, 0.5598], ["N", 0.8333, 0.1667, 0.5598], ["Ga", 0.0, 0.5, 0.5156], ["Ga", 0.1667, 0.8333, 0.5156], ["Ga", 0.0, 0.0, 0.5156], ["Ga", 0.1667, 0.3333, 0.5156], ["Ga", 0.3333, 0.6667, 0.5156], ["Ga", 0.3333, 0.1667, 0.5156], ["Ga", 0.5, 0.5, 0.5156], ["Ga", 0.6667, 0.8333, 0.5156], ["Ga", 0.5, 0.0, 0.5156], ["Ga", 0.6667, 0.3333, 0.5156], ["Ga", 0.8333, 0.6667, 0.5156], ["Ga", 0.8333, 0.1667, 0.5156], ["N", 0.1667, 0.6667, 0.5012], ["N", 0.3333, 1.0, 0.5012], ["N", 0.1667, 0.1667, 0.5012], ["N", 0.3333, 0.5, 0.5012], ["N", 0.5, 0.8333, 0.5012], ["N", 0.5, 0.3333, 0.5012], ["N", 0.6667, 0.6667, 0.5012], ["N", 0.8333, 1.0, 0.5012], ["N", 0.6667, 0.1667, 0.5012], ["N", 0.8333, 0.5, 0.5012], ["N", 0.0, 0.8333, 0.5012], ["N", 1.0, 0.3333, 0.5012], ["Ga", 0.1667, 0.6667, 0.457], ["Ga", 0.3333, 1.0, 0.457], ["Ga", 0.1667, 0.1667, 0.457], ["Ga", 0.3333, 0.5, 0.457], ["Ga", 0.5, 0.8333, 0.457], ["Ga", 0.5, 0.3333, 0.457], ["Ga", 0.6667, 0.6667, 0.457], ["Ga", 0.8333, 1.0, 0.457], ["Ga", 0.6667, 0.1667, 0.457], ["Ga", 0.8333, 0.5, 0.457], ["Ga", 0.0, 0.8333, 0.457], ["Ga", 1.0, 0.3333, 0.457], ["N", 0.0, 0.5, 0.4426], ["N", 0.1667, 0.8333, 0.4426], ["N", 0.0, 0.0, 0.4426], ["N", 0.1667, 0.3333, 0.4426], ["N", 0.3333, 0.6667, 0.4426], ["N", 0.3333, 0.1667, 0.4426], ["N", 0.5, 0.5, 0.4426], ["N", 0.6667, 0.8333, 0.4426], ["N", 0.5, 0.0, 0.4426], ["N", 0.6667, 0.3333, 0.4426], ["N", 0.8333, 0.6667, 0.4426], ["N", 0.8333, 0.1667, 0.4426], ["Ga", 0.0, 0.5, 0.3985], ["Ga", 0.1667, 0.8333, 0.3985], ["Ga", 0.0, 0.0, 0.3985], ["Ga", 0.1667, 0.3333, 0.3985], ["Ga", 0.3333, 0.6667, 0.3985], ["Ga", 0.3333, 0.1667, 0.3985], ["Ga", 0.5, 0.5, 0.3985], ["Ga", 0.6667, 0.8333, 0.3985], ["Ga", 0.5, 0.0, 0.3985], ["Ga", 0.6667, 0.3333, 0.3985], ["Ga", 0.8333, 0.6667, 0.3985], ["Ga", 0.8333, 0.1667, 0.3985], ["N", 0.1667, 0.6667, 0.384], ["N", 0.3333, 1.0, 0.384], ["N", 0.1667, 0.1667, 0.384], ["N", 0.3333, 0.5, 0.384], ["N", 0.5, 0.8333, 0.384], ["N", 0.5, 0.3333, 0.384], ["N", 0.6667, 0.6667, 0.384], ["N", 0.8333, 1.0, 0.384], ["N", 0.6667, 0.1667, 0.384], ["N", 0.8333, 0.5, 0.384], ["N", 0.0, 0.8333, 0.384], ["N", 1.0, 0.3333, 0.384], ["H", 0.3333, 1.0, 0.361], ["H", 0.1667, 0.1667, 0.361], ["H", 0.3333, 0.5, 0.361], ["H", 0.5, 0.8333, 0.361], ["H", 0.6667, 0.6667, 0.361], ["H", 0.6667, 0.1667, 0.361], ["H", 0.8333, 0.5, 0.361], ["H", 0.0, 0.8333, 0.361], ["H", 1.0, 0.3333, 0.361], ["Ga", 0.9979, 0.5036, 0.0013], ["Ga", 0.1634, 0.8365, 0.9981], ["Ga", 0.9988, 0.0023, 0.0013], ["Ga", 0.1669, 0.3374, 0.9995], ["Ga", 0.3352, 0.6755, 0.0028], ["Ga", 0.3345, 0.1682, 0.999], ["Ga", 0.5006, 0.5005, 0.0005], ["Ga", 0.6649, 0.835, 0.0006], ["Ga", 0.5013, 0.0031, 0.9995], ["Ga", 0.6683, 0.3359, 0.9988], ["Ga", 0.8327, 0.6724, 0.9996], ["Ga", 0.8322, 0.1679, 0.0012], ["N", 0.1642, 0.6717, 0.0149], ["N", 0.3324, 0.0006, 0.0136], ["N", 0.169, 0.1714, 0.0136], ["N", 0.3336, 0.5035, 0.0139], ["N", 0.5021, 0.8395, 0.0157], ["N", 0.5007, 0.3331, 0.0144], ["N", 0.6659, 0.6684, 0.0148], ["N", 0.8314, 0.0009, 0.0151], ["N", 0.6664, 0.1698, 0.0143], ["N", 0.831, 0.5038, 0.0141], ["N", 0.9991, 0.8357, 0.0146], ["N", 0.0002, 0.3363, 0.0146], ["Ga", 0.1661, 0.668, 0.0587], ["Ga", 0.3331, 0.9998, 0.0579], ["Ga", 0.1677, 0.1676, 0.0582], ["Ga", 0.3335, 0.5001, 0.0584], ["Ga", 0.5009, 0.8348, 0.0591], ["Ga", 0.5003, 0.3329, 0.0583], ["Ga", 0.6669, 0.6669, 0.0586], ["Ga", 0.8328, 0.9998, 0.0588], ["Ga", 0.6663, 0.1671, 0.0584], ["Ga", 0.8325, 0.5004, 0.0583], ["Ga", 0.0002, 0.8331, 0.0584], ["Ga", 0.0003, 0.3338, 0.0586], ["N", 0.0, 0.5, 0.073], ["N", 0.1667, 0.8333, 0.073], ["N", 0.0, 0.0, 0.073], ["N", 0.1667, 0.3333, 0.073], ["N", 0.3333, 0.6667, 0.073], ["N", 0.3333, 0.1667, 0.073], ["N", 0.5, 0.5, 0.073], ["N", 0.6667, 0.8333, 0.073], ["N", 0.5, 0.0, 0.073], ["N", 0.6667, 0.3333, 0.073], ["N", 0.8333, 0.6667, 0.073], ["N", 0.8333, 0.1667, 0.073], ["Ga", 0.0, 0.5, 0.1171], ["Ga", 0.1667, 0.8333, 0.1171], ["Ga", 0.0, 0.0, 0.1171], ["Ga", 0.1667, 0.3333, 0.1171], ["Ga", 0.3333, 0.6667, 0.1171], ["Ga", 0.3333, 0.1667, 0.1171], ["Ga", 0.5, 0.5, 0.1171], ["Ga", 0.6667, 0.8333, 0.1171], ["Ga", 0.5, 0.0, 0.1171], ["Ga", 0.6667, 0.3333, 0.1171], ["Ga", 0.8333, 0.6667, 0.1171], ["Ga", 0.8333, 0.1667, 0.1171], ["N", 0.1667, 0.6667, 0.1316], ["N", 0.3333, 1.0, 0.1316], ["N", 0.1667, 0.1667, 0.1316], ["N", 0.3333, 0.5, 0.1316], ["N", 0.5, 0.8333, 0.1316], ["N", 0.5, 0.3333, 0.1316], ["N", 0.6667, 0.6667, 0.1316], ["N", 0.8333, 1.0, 0.1316], ["N", 0.6667, 0.1667, 0.1316], ["N", 0.8333, 0.5, 0.1316], ["N", 0.0, 0.8333, 0.1316], ["N", 1.0, 0.3333, 0.1316], ["Ga", 0.1667, 0.6667, 0.1757], ["Ga", 0.3333, 1.0, 0.1757], ["Ga", 0.1667, 0.1667, 0.1757], ["Ga", 0.3333, 0.5, 0.1757], ["Ga", 0.5, 0.8333, 0.1757], ["Ga", 0.5, 0.3333, 0.1757], ["Ga", 0.6667, 0.6667, 0.1757], ["Ga", 0.8333, 1.0, 0.1757], ["Ga", 0.6667, 0.1667, 0.1757], ["Ga", 0.8333, 0.5, 0.1757], ["Ga", 0.0, 0.8333, 0.1757], ["Ga", 1.0, 0.3333, 0.1757], ["N", 0.0, 0.5, 0.1902], ["N", 0.1667, 0.8333, 0.1902], ["N", 0.0, 0.0, 0.1902], ["N", 0.1667, 0.3333, 0.1902], ["N", 0.3333, 0.6667, 0.1902], ["N", 0.3333, 0.1667, 0.1902], ["N", 0.5, 0.5, 0.1902], ["N", 0.6667, 0.8333, 0.1902], ["N", 0.5, 0.0, 0.1902], ["N", 0.6667, 0.3333, 0.1902], ["N", 0.8333, 0.6667, 0.1902], ["N", 0.8333, 0.1667, 0.1902], ["Ga", 0.0, 0.5, 0.2343], ["Ga", 0.1667, 0.8333, 0.2343], ["Ga", 0.0, 0.0, 0.2343], ["Ga", 0.1667, 0.3333, 0.2343], ["Ga", 0.3333, 0.6667, 0.2343], ["Ga", 0.3333, 0.1667, 0.2343], ["Ga", 0.5, 0.5, 0.2343], ["Ga", 0.6667, 0.8333, 0.2343], ["Ga", 0.5, 0.0, 0.2343], ["Ga", 0.6667, 0.3333, 0.2343], ["Ga", 0.8333, 0.6667, 0.2343], ["Ga", 0.8333, 0.1667, 0.2343], ["N", 0.1667, 0.6667, 0.2487], ["N", 0.3333, 1.0, 0.2487], ["N", 0.1667, 0.1667, 0.2487], ["N", 0.3333, 0.5, 0.2487], ["N", 0.5, 0.8333, 0.2487], ["N", 0.5, 0.3333, 0.2487], ["N", 0.6667, 0.6667, 0.2487], ["N", 0.8333, 1.0, 0.2487], ["N", 0.6667, 0.1667, 0.2487], ["N", 0.8333, 0.5, 0.2487], ["N", 0.0, 0.8333, 0.2487], ["N", 1.0, 0.3333, 0.2487], ["H", 0.3333, 1.0, 0.2717], ["H", 0.1667, 0.1667, 0.2717], ["H", 0.3333, 0.5, 0.2717], ["H", 0.5, 0.8333, 0.2717], ["H", 0.6667, 0.6667, 0.2717], ["H", 0.6667, 0.1667, 0.2717], ["H", 0.8333, 0.5, 0.2717], ["H", 0.0, 0.8333, 0.2717], ["H", 1.0, 0.3333, 0.2717], ["Zr", 0.5032, 0.0118, 0.8707], ["Zr", 0.1933, 0.7585, 0.8064], ["O", 0.6733, 0.338, 0.6764], ["O", 0.338, 0.1596, 0.6728], ["Sc", 0.8258, 0.7179, 0.8711], ["O", 0.8492, 0.6691, 0.6764], ["O", 0.1632, 0.1559, 0.7309], ["O", 0.6861, 0.6837, 0.7239], ["Sc", 0.6462, 0.6626, 0.9347], ["Sc", 0.0143, 0.6728, 0.7018], ["Sc", 0.9068, 0.5449, 0.8283], ["O", 0.6722, 0.0349, 0.8484], ["Zr", 0.369, 0.6756, 0.7607], ["Sc", 0.8543, 0.5317, 0.9335], ["Sc", 0.6846, 0.0061, 0.7], ["O", 0.8694, 0.9031, 0.8508], ["O", 0.1358, 0.8892, 0.7892], ["O", 0.2012, 0.98, 0.8985], ["Zr", 0.0115, 0.1984, 0.7597], ["O", 0.1661, 0.3461, 0.8734], ["O", 0.1789, 0.655, 0.7254], ["O", 0.6309, 0.984, 0.9048], ["O", 0.4847, 0.3998, 0.7957], ["O", 0.352, 0.8574, 0.9038], ["Sc", 0.9733, 0.8947, 0.8131], ["O", 0.2405, 0.1345, 0.837], ["O", 0.9703, 0.7067, 0.9024], ["O", 0.383, 0.32, 0.8956], ["O", 0.5071, 0.3403, 0.7243], ["O", 0.5055, 0.0029, 0.9573], ["O", 0.6854, 0.3417, 0.9562], ["O", 0.3681, 0.8506, 0.7801], ["Sc", 0.1693, 0.1638, 0.6871], ["O", 0.0095, 0.4932, 0.6751], ["O", 0.1284, 0.5648, 0.9014], ["O", 0.5377, 0.5242, 0.6745], ["O", 0.3583, 0.9974, 0.7268], ["O", 0.0957, 0.589, 0.847], ["O", 0.1531, 0.3481, 0.9566], ["Sc", 0.8394, 0.3284, 0.7007], ["O", 0.3132, 0.8692, 0.8458], ["Zr", 0.4241, 0.2104, 0.8112], ["Sc", 0.5289, 0.0255, 0.7598], ["Sc", 0.804, 0.9908, 0.8816], ["O", 0.1797, 0.3393, 0.6727], ["O", 0.46, 0.6409, 0.9136], ["O", 0.3562, 0.1712, 0.9571], ["Sc", 0.7398, 0.1642, 0.8102], ["O", 0.6713, 0.5052, 0.9079], ["O", 0.5008, 0.8328, 0.7264], ["Zr", 0.1575, 0.7551, 0.8795], ["Sc", 0.1794, 0.4899, 0.6995], ["O", 0.5279, 0.1917, 0.8497], ["O", 0.3291, 0.1515, 0.7722], ["Sc", 0.1835, 0.9839, 0.7485], ["O", 0.9984, 0.9986, 0.672], ["O", 0.5228, 0.5986, 0.8512], ["O", 0.8938, 0.1991, 0.8995], ["Sc", 0.4957, 0.1764, 0.701], ["Zr", 0.2056, 0.1585, 0.879], ["Sc", 0.9968, 0.1714, 0.9376], ["Sc", 0.0072, 0.4855, 0.761], ["O", 0.0178, 0.8372, 0.7238], ["O", 0.9129, 0.2923, 0.7827], ["O", 0.3527, 0.5276, 0.7282], ["O", 0.326, 0.6974, 0.9617], ["O", 0.6351, 0.8097, 0.9597], ["O", 0.8209, 0.167, 0.674], ["Sc", 0.7388, 0.8646, 0.7678], ["O", 0.5325, 0.6915, 0.7816], ["O", 0.9498, 0.019, 0.7829], ["O", 0.7303, 0.529, 0.8455], ["O", 0.6763, 0.8401, 0.6748], ["O", 0.1956, 0.5875, 0.7854], ["O", 0.0127, 0.3472, 0.7262], ["Sc", 0.3554, 0.3328, 0.7542], ["O", 0.8349, 0.1661, 0.9595], ["O", 0.1915, 0.3271, 0.7747], ["O", 0.7888, 0.7491, 0.7973], ["O", 0.1566, 0.8667, 0.9566], ["Sc", 0.6758, 0.5051, 0.7051], ["O", 0.8613, 0.4975, 0.7253], ["Sc", 0.1772, 0.5345, 0.9423], ["O", 0.5154, 0.487, 0.9594], ["Sc", 0.3381, 0.836, 0.6988], ["O", 0.8252, 0.9845, 0.7277], ["O", 0.5761, 0.1696, 0.7923], ["O", 0.9791, 0.6081, 0.789], ["Sc", 0.4915, 0.8253, 0.9337], ["O", 0.0106, 0.7602, 0.844], ["Sc", 0.5197, 0.6656, 0.6992], ["Sc", 0.0021, 0.8834, 0.9291], ["O", 0.6583, 0.1549, 0.7234], ["O", 0.9937, 0.0125, 0.9601], ["Sc", 0.7106, 0.1809, 0.9285], ["O", 0.8349, 0.6861, 0.9571], ["O", 0.6819, 0.0045, 0.7802], ["O", 0.0206, 0.0632, 0.9023], ["O", 0.7897, 0.8152, 0.906], ["Sc", 0.3345, 0.9992, 0.9349], ["Sc", 0.5994, 0.5967, 0.8121], ["Sc", 0.385, 0.501, 0.8812], ["O", 0.8303, 0.3852, 0.902], ["Sc", 0.6709, 0.3618, 0.8744], ["O", 0.0027, 0.5176, 0.9594], ["Sc", 0.5079, 0.3345, 0.9339], ["Sc", 0.8617, 0.848, 0.7021], ["O", 0.502, 0.9965, 0.6747], ["Zr", 0.0016, 0.3878, 0.8753], ["O", 0.3456, 0.6646, 0.6749], ["O", 0.175, 0.8084, 0.6736], ["O", 0.8425, 0.3442, 0.8439], ["O", 0.5387, 0.1719, 0.9062]]}, "structure_after_r2scan": {"lattice_angstrom": [[9.567, 5.524, 0.0], [-9.567, 5.524, 0.0], [0.0, 0.0, 44.342]], "sites_fractional": [["Ga", 0.0027, 0.4983, 0.6331], ["Ga", 0.1684, 0.83, 0.6327], ["Ga", 0.9977, 0.9953, 0.6307], ["Ga", 0.1696, 0.3352, 0.6309], ["Ga", 0.336, 0.6653, 0.6326], ["Ga", 0.3378, 0.1642, 0.6312], ["Ga", 0.5052, 0.5, 0.6337], ["Ga", 0.6691, 0.8324, 0.6326], ["Ga", 0.5018, 0.9986, 0.6327], ["Ga", 0.6689, 0.3329, 0.6339], ["Ga", 0.8357, 0.6651, 0.6341], ["Ga", 0.8341, 0.1653, 0.6327], ["N", 0.1688, 0.6631, 0.618], ["N", 0.3346, 0.9963, 0.6179], ["N", 0.1686, 0.1652, 0.6183], ["N", 0.339, 0.5005, 0.6182], ["N", 0.5022, 0.8322, 0.6184], ["N", 0.5037, 0.3336, 0.6186], ["N", 0.6714, 0.6672, 0.6185], ["N", 0.833, 0.9993, 0.6177], ["N", 0.6671, 0.1666, 0.6185], ["N", 0.8354, 0.4988, 0.6192], ["N", 0.0016, 0.8297, 0.6183], ["N", 0.0006, 0.3315, 0.6181], ["Ga", 0.1669, 0.666, 0.5743], ["Ga", 0.3335, 0.999, 0.5741], ["Ga", 0.167, 0.1666, 0.5741], ["Ga", 0.3348, 0.5007, 0.5743], ["Ga", 0.5003, 0.8333, 0.5744], ["Ga", 0.5011, 0.3341, 0.5745], ["Ga", 0.6677, 0.6669, 0.5746], ["Ga", 0.8327, 0.0, 0.574], ["Ga", 0.6665, 0.1669, 0.5745], ["Ga", 0.8335, 0.5, 0.5749], ["Ga", 1.0, 0.832, 0.5743], ["Ga", 0.9996, 0.3332, 0.5742], ["N", 0.0, 0.5, 0.5598], ["N", 0.1667, 0.8333, 0.5598], ["N", 0.0, 0.0, 0.5598], ["N", 0.1667, 0.3333, 0.5598], ["N", 0.3333, 0.6667, 0.5598], ["N", 0.3333, 0.1667, 0.5598], ["N", 0.5, 0.5, 0.5598], ["N", 0.6667, 0.8333, 0.5598], ["N", 0.5, 0.0, 0.5598], ["N", 0.6667, 0.3333, 0.5598], ["N", 0.8333, 0.6667, 0.5598], ["N", 0.8333, 0.1667, 0.5598], ["Ga", 0.0, 0.5, 0.5156], ["Ga", 0.1667, 0.8333, 0.5156], ["Ga", 0.0, 0.0, 0.5156], ["Ga", 0.1667, 0.3333, 0.5156], ["Ga", 0.3333, 0.6667, 0.5156], ["Ga", 0.3333, 0.1667, 0.5156], ["Ga", 0.5, 0.5, 0.5156], ["Ga", 0.6667, 0.8333, 0.5156], ["Ga", 0.5, 0.0, 0.5156], ["Ga", 0.6667, 0.3333, 0.5156], ["Ga", 0.8333, 0.6667, 0.5156], ["Ga", 0.8333, 0.1667, 0.5156], ["N", 0.1667, 0.6667, 0.5012], ["N", 0.3333, 1.0, 0.5012], ["N", 0.1667, 0.1667, 0.5012], ["N", 0.3333, 0.5, 0.5012], ["N", 0.5, 0.8333, 0.5012], ["N", 0.5, 0.3333, 0.5012], ["N", 0.6667, 0.6667, 0.5012], ["N", 0.8333, 1.0, 0.5012], ["N", 0.6667, 0.1667, 0.5012], ["N", 0.8333, 0.5, 0.5012], ["N", 0.0, 0.8333, 0.5012], ["N", 1.0, 0.3333, 0.5012], ["Ga", 0.1667, 0.6667, 0.457], ["Ga", 0.3333, 1.0, 0.457], ["Ga", 0.1667, 0.1667, 0.457], ["Ga", 0.3333, 0.5, 0.457], ["Ga", 0.5, 0.8333, 0.457], ["Ga", 0.5, 0.3333, 0.457], ["Ga", 0.6667, 0.6667, 0.457], ["Ga", 0.8333, 1.0, 0.457], ["Ga", 0.6667, 0.1667, 0.457], ["Ga", 0.8333, 0.5, 0.457], ["Ga", 0.0, 0.8333, 0.457], ["Ga", 1.0, 0.3333, 0.457], ["N", 0.0, 0.5, 0.4426], ["N", 0.1667, 0.8333, 0.4426], ["N", 0.0, 0.0, 0.4426], ["N", 0.1667, 0.3333, 0.4426], ["N", 0.3333, 0.6667, 0.4426], ["N", 0.3333, 0.1667, 0.4426], ["N", 0.5, 0.5, 0.4426], ["N", 0.6667, 0.8333, 0.4426], ["N", 0.5, 0.0, 0.4426], ["N", 0.6667, 0.3333, 0.4426], ["N", 0.8333, 0.6667, 0.4426], ["N", 0.8333, 0.1667, 0.4426], ["Ga", 0.0, 0.5, 0.3985], ["Ga", 0.1667, 0.8333, 0.3985], ["Ga", 0.0, 0.0, 0.3985], ["Ga", 0.1667, 0.3333, 0.3985], ["Ga", 0.3333, 0.6667, 0.3985], ["Ga", 0.3333, 0.1667, 0.3985], ["Ga", 0.5, 0.5, 0.3985], ["Ga", 0.6667, 0.8333, 0.3985], ["Ga", 0.5, 0.0, 0.3985], ["Ga", 0.6667, 0.3333, 0.3985], ["Ga", 0.8333, 0.6667, 0.3985], ["Ga", 0.8333, 0.1667, 0.3985], ["N", 0.1667, 0.6667, 0.384], ["N", 0.3333, 1.0, 0.384], ["N", 0.1667, 0.1667, 0.384], ["N", 0.3333, 0.5, 0.384], ["N", 0.5, 0.8333, 0.384], ["N", 0.5, 0.3333, 0.384], ["N", 0.6667, 0.6667, 0.384], ["N", 0.8333, 1.0, 0.384], ["N", 0.6667, 0.1667, 0.384], ["N", 0.8333, 0.5, 0.384], ["N", 0.0, 0.8333, 0.384], ["N", 1.0, 0.3333, 0.384], ["H", 0.3333, 1.0, 0.361], ["H", 0.1667, 0.1667, 0.361], ["H", 0.3333, 0.5, 0.361], ["H", 0.5, 0.8333, 0.361], ["H", 0.6667, 0.6667, 0.361], ["H", 0.6667, 0.1667, 0.361], ["H", 0.8333, 0.5, 0.361], ["H", 0.0, 0.8333, 0.361], ["H", 1.0, 0.3333, 0.361], ["Ga", 0.9968, 0.5026, 0.0012], ["Ga", 0.1624, 0.8356, 0.9982], ["Ga", 0.9977, 0.0012, 0.0013], ["Ga", 0.1654, 0.3361, 0.9997], ["Ga", 0.3339, 0.6745, 0.0027], ["Ga", 0.3336, 0.1672, 0.9992], ["Ga", 0.4996, 0.4992, 0.0005], ["Ga", 0.6634, 0.8334, 0.0003], ["Ga", 0.4999, 0.0018, 0.9994], ["Ga", 0.6669, 0.3347, 0.9987], ["Ga", 0.8315, 0.6715, 0.9994], ["Ga", 0.8307, 0.1668, 0.0012], ["N", 0.163, 0.6706, 0.0149], ["N", 0.3314, 0.9996, 0.0137], ["N", 0.168, 0.1705, 0.0137], ["N", 0.3326, 0.5026, 0.0138], ["N", 0.501, 0.8385, 0.0155], ["N", 0.5, 0.3322, 0.0144], ["N", 0.665, 0.6674, 0.0147], ["N", 0.8301, 0.9997, 0.015], ["N", 0.665, 0.1688, 0.0143], ["N", 0.8301, 0.503, 0.014], ["N", 0.9981, 0.8348, 0.0146], ["N", 0.9989, 0.3354, 0.0147], ["Ga", 0.1658, 0.6678, 0.0587], ["Ga", 0.333, 0.9996, 0.0579], ["Ga", 0.1675, 0.1675, 0.0582], ["Ga", 0.3333, 0.5, 0.0584], ["Ga", 0.5008, 0.8348, 0.059], ["Ga", 0.5003, 0.3328, 0.0582], ["Ga", 0.6669, 0.6669, 0.0585], ["Ga", 0.8325, 0.9996, 0.0587], ["Ga", 0.666, 0.167, 0.0583], ["Ga", 0.8323, 0.5004, 0.0582], ["Ga", 0.9999, 0.833, 0.0584], ["Ga", 0.0001, 0.3337, 0.0586], ["N", 0.0, 0.5, 0.073], ["N", 0.1667, 0.8333, 0.073], ["N", 0.0, 0.0, 0.073], ["N", 0.1667, 0.3333, 0.073], ["N", 0.3333, 0.6667, 0.073], ["N", 0.3333, 0.1667, 0.073], ["N", 0.5, 0.5, 0.073], ["N", 0.6667, 0.8333, 0.073], ["N", 0.5, 0.0, 0.073], ["N", 0.6667, 0.3333, 0.073], ["N", 0.8333, 0.6667, 0.073], ["N", 0.8333, 0.1667, 0.073], ["Ga", 0.0, 0.5, 0.1171], ["Ga", 0.1667, 0.8333, 0.1171], ["Ga", 0.0, 0.0, 0.1171], ["Ga", 0.1667, 0.3333, 0.1171], ["Ga", 0.3333, 0.6667, 0.1171], ["Ga", 0.3333, 0.1667, 0.1171], ["Ga", 0.5, 0.5, 0.1171], ["Ga", 0.6667, 0.8333, 0.1171], ["Ga", 0.5, 0.0, 0.1171], ["Ga", 0.6667, 0.3333, 0.1171], ["Ga", 0.8333, 0.6667, 0.1171], ["Ga", 0.8333, 0.1667, 0.1171], ["N", 0.1667, 0.6667, 0.1316], ["N", 0.3333, 1.0, 0.1316], ["N", 0.1667, 0.1667, 0.1316], ["N", 0.3333, 0.5, 0.1316], ["N", 0.5, 0.8333, 0.1316], ["N", 0.5, 0.3333, 0.1316], ["N", 0.6667, 0.6667, 0.1316], ["N", 0.8333, 1.0, 0.1316], ["N", 0.6667, 0.1667, 0.1316], ["N", 0.8333, 0.5, 0.1316], ["N", 0.0, 0.8333, 0.1316], ["N", 1.0, 0.3333, 0.1316], ["Ga", 0.1667, 0.6667, 0.1757], ["Ga", 0.3333, 1.0, 0.1757], ["Ga", 0.1667, 0.1667, 0.1757], ["Ga", 0.3333, 0.5, 0.1757], ["Ga", 0.5, 0.8333, 0.1757], ["Ga", 0.5, 0.3333, 0.1757], ["Ga", 0.6667, 0.6667, 0.1757], ["Ga", 0.8333, 1.0, 0.1757], ["Ga", 0.6667, 0.1667, 0.1757], ["Ga", 0.8333, 0.5, 0.1757], ["Ga", 0.0, 0.8333, 0.1757], ["Ga", 1.0, 0.3333, 0.1757], ["N", 0.0, 0.5, 0.1902], ["N", 0.1667, 0.8333, 0.1902], ["N", 0.0, 0.0, 0.1902], ["N", 0.1667, 0.3333, 0.1902], ["N", 0.3333, 0.6667, 0.1902], ["N", 0.3333, 0.1667, 0.1902], ["N", 0.5, 0.5, 0.1902], ["N", 0.6667, 0.8333, 0.1902], ["N", 0.5, 0.0, 0.1902], ["N", 0.6667, 0.3333, 0.1902], ["N", 0.8333, 0.6667, 0.1902], ["N", 0.8333, 0.1667, 0.1902], ["Ga", 0.0, 0.5, 0.2343], ["Ga", 0.1667, 0.8333, 0.2343], ["Ga", 0.0, 0.0, 0.2343], ["Ga", 0.1667, 0.3333, 0.2343], ["Ga", 0.3333, 0.6667, 0.2343], ["Ga", 0.3333, 0.1667, 0.2343], ["Ga", 0.5, 0.5, 0.2343], ["Ga", 0.6667, 0.8333, 0.2343], ["Ga", 0.5, 0.0, 0.2343], ["Ga", 0.6667, 0.3333, 0.2343], ["Ga", 0.8333, 0.6667, 0.2343], ["Ga", 0.8333, 0.1667, 0.2343], ["N", 0.1667, 0.6667, 0.2487], ["N", 0.3333, 1.0, 0.2487], ["N", 0.1667, 0.1667, 0.2487], ["N", 0.3333, 0.5, 0.2487], ["N", 0.5, 0.8333, 0.2487], ["N", 0.5, 0.3333, 0.2487], ["N", 0.6667, 0.6667, 0.2487], ["N", 0.8333, 1.0, 0.2487], ["N", 0.6667, 0.1667, 0.2487], ["N", 0.8333, 0.5, 0.2487], ["N", 0.0, 0.8333, 0.2487], ["N", 1.0, 0.3333, 0.2487], ["H", 0.3333, 1.0, 0.2717], ["H", 0.1667, 0.1667, 0.2717], ["H", 0.3333, 0.5, 0.2717], ["H", 0.5, 0.8333, 0.2717], ["H", 0.6667, 0.6667, 0.2717], ["H", 0.6667, 0.1667, 0.2717], ["H", 0.8333, 0.5, 0.2717], ["H", 0.0, 0.8333, 0.2717], ["H", 1.0, 0.3333, 0.2717], ["Zr", 0.4977, 0.0056, 0.8704], ["Zr", 0.1862, 0.7514, 0.8063], ["O", 0.6696, 0.3346, 0.6765], ["O", 0.3351, 0.1573, 0.6729], ["Sc", 0.8284, 0.7184, 0.8708], ["O", 0.8454, 0.6658, 0.6764], ["O", 0.1584, 0.1513, 0.7308], ["O", 0.6821, 0.681, 0.7242], ["Sc", 0.641, 0.6577, 0.9342], ["Sc", 0.0105, 0.6683, 0.7018], ["Sc", 0.8982, 0.5396, 0.828], ["O", 0.6677, 0.0297, 0.8485], ["Zr", 0.3619, 0.6706, 0.7603], ["Sc", 0.8492, 0.5275, 0.9335], ["Sc", 0.6805, 0.0016, 0.7001], ["O", 0.8716, 0.904, 0.8511], ["O", 0.13, 0.8832, 0.789], ["O", 0.195, 0.9761, 0.899], ["Zr", 0.0057, 0.1909, 0.759], ["O", 0.1536, 0.3354, 0.8743], ["O", 0.176, 0.6521, 0.725], ["O", 0.6254, 0.9788, 0.9048], ["O", 0.4773, 0.3923, 0.7961], ["O", 0.3465, 0.8525, 0.9039], ["Sc", 0.9684, 0.8907, 0.8127], ["O", 0.2322, 0.1264, 0.837], ["O", 0.9669, 0.7028, 0.9025], ["O", 0.3741, 0.3143, 0.8958], ["O", 0.504, 0.3363, 0.7247], ["O", 0.5022, 0.9993, 0.9573], ["O", 0.6823, 0.3387, 0.9562], ["O", 0.3605, 0.8444, 0.7797], ["Sc", 0.1661, 0.1611, 0.687], ["O", 0.0051, 0.4897, 0.6752], ["O", 0.1252, 0.5594, 0.901], ["O", 0.5344, 0.5205, 0.6747], ["O", 0.3541, 0.9937, 0.7267], ["O", 0.0868, 0.5816, 0.8469], ["O", 0.1479, 0.3455, 0.957], ["Sc", 0.8344, 0.323, 0.7008], ["O", 0.3075, 0.8625, 0.8457], ["Zr", 0.4159, 0.2019, 0.8112], ["Sc", 0.5227, 0.0195, 0.7596], ["Sc", 0.8, 0.9864, 0.882], ["O", 0.176, 0.3363, 0.6727], ["O", 0.4538, 0.6346, 0.9138], ["O", 0.3546, 0.1678, 0.9575], ["Sc", 0.7339, 0.157, 0.8099], ["O", 0.6654, 0.4993, 0.9083], ["O", 0.4966, 0.8289, 0.7263], ["Zr", 0.1527, 0.7487, 0.8792], ["Sc", 0.175, 0.486, 0.6995], ["O", 0.5196, 0.185, 0.85], ["O", 0.323, 0.1454, 0.7722], ["Sc", 0.1782, 0.9784, 0.7483], ["O", 0.9956, 0.9956, 0.6721], ["O", 0.5013, 0.5878, 0.8502], ["O", 0.8858, 0.1948, 0.9002], ["Sc", 0.4917, 0.1727, 0.7011], ["Zr", 0.1971, 0.1525, 0.8788], ["Sc", 0.9919, 0.1686, 0.9377], ["Sc", 0.0001, 0.4777, 0.7611], ["O", 0.0129, 0.832, 0.7238], ["O", 0.906, 0.2847, 0.7824], ["O", 0.3471, 0.5228, 0.7281], ["O", 0.3216, 0.6943, 0.9618], ["O", 0.6313, 0.8053, 0.9596], ["O", 0.8168, 0.1625, 0.674], ["Sc", 0.7312, 0.8559, 0.7675], ["O", 0.5253, 0.6847, 0.7813], ["O", 0.943, 0.0127, 0.7827], ["O", 0.7242, 0.5281, 0.8462], ["O", 0.6729, 0.836, 0.6748], ["O", 0.1892, 0.5804, 0.7851], ["O", 0.0083, 0.3432, 0.7261], ["Sc", 0.3505, 0.3283, 0.7546], ["O", 0.8301, 0.1627, 0.9598], ["O", 0.1848, 0.3205, 0.7746], ["O", 0.7812, 0.7437, 0.7981], ["O", 0.1541, 0.8649, 0.9568], ["Sc", 0.6724, 0.5012, 0.7056], ["O", 0.8565, 0.4929, 0.7253], ["Sc", 0.1742, 0.5317, 0.9422], ["O", 0.513, 0.4833, 0.9596], ["Sc", 0.3342, 0.8324, 0.6987], ["O", 0.8214, 0.9805, 0.7276], ["O", 0.5683, 0.1607, 0.7926], ["O", 0.9729, 0.6023, 0.7889], ["Sc", 0.4872, 0.8206, 0.9335], ["O", 0.0061, 0.7547, 0.8437], ["Sc", 0.515, 0.6608, 0.6994], ["Sc", 0.9994, 0.881, 0.9291], ["O", 0.6544, 0.1506, 0.7233], ["O", 0.9914, 0.0109, 0.9602], ["Sc", 0.7055, 0.1757, 0.9283], ["O", 0.8316, 0.6833, 0.957], ["O", 0.6743, 0.9966, 0.78], ["O", 0.013, 0.0575, 0.9028], ["O", 0.7841, 0.8097, 0.9055], ["Sc", 0.331, 0.996, 0.9347], ["Sc", 0.5896, 0.5901, 0.8123], ["Sc", 0.371, 0.4934, 0.8813], ["O", 0.8254, 0.3832, 0.9016], ["Sc", 0.6636, 0.3573, 0.8743], ["O", 0.9997, 0.5154, 0.9593], ["Sc", 0.5025, 0.3304, 0.9337], ["Sc", 0.8581, 0.8444, 0.7018], ["O", 0.4982, 0.9932, 0.6747], ["Zr", 0.9924, 0.3828, 0.8751], ["O", 0.3424, 0.6614, 0.6749], ["O", 0.1713, 0.8051, 0.6736], ["O", 0.8333, 0.3388, 0.8436], ["O", 0.5338, 0.1682, 0.9064]]}, "definitions": "The barrier for holes is the channel's valence edge less the insulator's, and that for electrons is the insulator's conduction edge less the channel's. By our own rule, the glass's valence edge passes over one filled level for every 20 anions, which in oxides usually puts it 0.2 to 0.7 eV under the highest, and with nitrogen can put it further. Its conduction edge passes over up to as many empty levels that are spread over fewer than ten atoms.", "run_times": ["r²SCAN and HSE06 on the channel's crystal (4 atoms): 11 s on 16 vCPUs (Intel Xeon).", "melt, quench and vibrations of the glass with PET-MAD, 6 runs (104 atoms): 4,457 to 4,699 s each on 4 vCPUs (AMD EPYC).", "r²SCAN relaxation of the glass in the DFT code, 6 runs (104 atoms): 127 to 470 s each on 16 vCPUs (AMD EPYC, Intel Xeon).", "levels of the glass in the DFT code, once with HSE06 and twice with dielectric-dependent PBE0, 6 runs (104 atoms): 220 to 714 s each on 16 vCPUs (AMD EPYC, Intel Xeon).", "melt and quench of the insulator on the channel with PET-MAD, 10 runs (281 atoms): 727 to 2,314 s each on 16 vCPUs (AMD EPYC, Intel Xeon).", "r²SCAN relaxation of the stack in the DFT code, 10 runs (371 atoms): 341 to 900 s each on 16 vCPUs (AMD EPYC, Intel Xeon)."]}